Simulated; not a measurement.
{"film": "amorphous SiO₂ with one OH group to six Si", "guest": "Mn", "charge": "+2", "method": "Plane-wave PAW DFT in our DFT code, at Γ, in fixed periodic cells with one added atom of the guest. Many starts were proposed by a learned potential, and r²SCAN found every structure here, with a cutoff of 330 eV, coarse grids and a held total spin. Energies are single points at those structures, with a free spin and the program's search for lower electronic states, in r²SCAN, r²SCAN+rVV10 and PBEsol at 570 eV, and in HSE06 and DD-PBE0 at 510 eV. (The cutoffs are smooth, and the program's warnings quote their upper ends, 10% higher.) Another method may prefer another site, spin or path than r²SCAN's. DD-PBE0 is PBE0 with 1/ε∞ of exact exchange, here 0.47. A full shell with a wide gap was tested for a magnetic state only in r²SCAN. There is no spin–orbit coupling, and no thermal or zero-point term. A cell's highest filled and lowest empty Kohn–Sham levels are given where they lie at the guest, shifted for its images, which can put them outside the gap.", "cells": "The film is modelled by 5 periodic cells, with no surface, which were chosen from 12 for a low energy and a wide gap. Each was built from chosen groups, with no dangling bond, by Wooten, Winer and Weaire's bond switching on our own rough springs, at a chosen 2.15 g/cm³, so its chemistry is assumed, and a deposited film has more defects. The learned potential PET-MAD-S 1.6 then relaxed each, with or without a brief anneal, and kept whichever of 60 or more local disturbances lowered it, and r²SCAN+rVV10 relaxed it to zero stress. This record uses 3 of them.", "check_against_measurements": "This film and charge haven't been checked. In the method's main check, which it missed, singly charged ions' barriers in SiO₂ and As₂Se₃ were about a quarter too low. Six looser comparisons were from 56% too low to 31% too high, and four disputed or doubtful measurements were missed by factors of 2 to 9.", "known_errors": "Cells' barriers scatter by a median 21% of their mean. A missed chain leaves a barrier too high, and a missed site too low. Searched twice as hard from another seed, 11 barriers under 2.8 eV moved by a mean of 7% (37% at worst). Higher ones are usually too high: 11 moved by a mean of 12% (39% at worst), mostly downwards. The RPA, at r²SCAN's structures, differed from 113 full shells' barriers by a mean of 4%, and VASP's r²SCAN from 14 barriers by 1%. In cells four times as large, 9 barriers at charge +1 moved by a mean of 1.4%, and 3 other saddles weren't found again. Real films have rarer and deeper traps, and other defects, than a few small cells do.", "film_alone": {"atoms_in_a_cell": {"Si": 36, "O": 75, "H": 6}, "density_g_per_cm3": 2.2, "r²SCAN_permittivity_at_Γ_as_a_median_of_three_cells": {"static": 3.94, "optical": 2.13}, "gap_at_Γ_eV": {"r²SCAN": 6.36, "r²SCAN+rVV10": 6.23, "PBEsol": 5.64, "HSE06": 7.5, "DD-PBE0": 10.59}}, "definitions": "A cell's barrier is the highest top on the lowest chain of hops found that takes the guest from its lowest site to a site at least 10 Å away, and counts from the lowest site. The search, in r²SCAN, pulled the guest from the low sites in many directions, ran elastic bands between some of them, converged the saddles that mattered, and relaxed to both sides of each. The other methods were run only at the first site and r²SCAN's one or two highest tops, so they can miss their own highest. It's that atom's own barrier, with no field and no other defect. The charge is the whole cell's, and the barrier has no correction for its images. The film's strain energy is that of its atoms as they stand, with the guest taken away, over the untouched film. Its lasting change compares the last site with the first, each emptied and relaxed. Two of the film's atoms count as bonded up to 0.33 Å over their covalent radii's sum, unless both are Si, Ge, B or P and they share two or more N, O or C neighbours. A bond is listed as broken or made only if their distance also changes by over 0.5 Å, and a metal's contacts with metals, Si or Ge aren't listed.", "this_charge's_mean_energy_over_the_stablest_at_mid-gap_eV": {"r²SCAN": 0.73, "HSE06": 0.0}, "mean_barrier_eV": {"r²SCAN": 1.55, "r²SCAN+rVV10": 1.56, "PBEsol": 1.5, "HSE06": 1.5, "DD-PBE0": 1.69}, "methods_spread_percent_of_r²SCAN's": 12, "methods_agree_on_the_cells'_order": true, "rates": {"about": "log₁₀ of the rate a second of such a move, from each method's mean barrier, with an assumed prefactor of 10¹³ a second, no field, and the film and the charge unchanged. An error of 0.2 eV is 1.5 powers of ten at 400 °C.", "100 °C": {"r²SCAN": -7.9, "r²SCAN+rVV10": -8.1, "PBEsol": -7.3, "HSE06": -7.3, "DD-PBE0": -9.8, "r²SCAN's_slowest_and_fastest_cells": [-10.6, -2.6]}, "400 °C": {"r²SCAN": 1.4, "r²SCAN+rVV10": 1.3, "PBEsol": 1.8, "HSE06": 1.8, "DD-PBE0": 0.3, "r²SCAN's_slowest_and_fastest_cells": [-0.1, 4.4]}}, "by_cell": {"cell 1": {"search": "171 pulls and 8 bands met 73 sites and 19 converged saddles, in 6,538 force calls, of which the last 3,863 gained little or nothing.", "barrier_eV": {"r²SCAN": 1.75, "r²SCAN+rVV10": 1.73, "PBEsol": 1.71, "HSE06": 1.81, "DD-PBE0": 1.96}, "r²SCAN": {"lowest_site": {"film's_bonds_changed": "none", "neighbours_Å": "O 2.07, O 2.15, O 2.17, O 2.18, O 2.27", "guest's_Bader_charge_e": 1.59, "cell's_moment_μB": 5.0, "guest's_Hirshfeld_moment_μB": 4.62, "highest_filled_level": {"over_the_film's_valence_edge_eV": -0.92, "share_on_the_guest": 0.69}, "lowest_empty_level": {"over_the_film's_valence_edge_eV": 3.27, "share_on_the_guest": 0.87}, "film's_strain_energy_eV": 1.97, "atoms_within_3.6_Å_of_the_guest_xyz": "O 1.89 -0.28 0.80; O 1.08 -0.04 -1.86; O -1.06 1.39 1.28; O -0.72 -2.05 0.04; O -1.66 1.12 -1.08; H -1.09 -2.26 -0.84; Si -2.42 1.40 0.36; H 1.86 0.49 -2.09; O 1.57 2.27 0.69; O -1.12 -1.01 -2.55; H -1.10 1.68 2.23; Si 2.44 1.15 1.46; O -3.10 -0.01 0.68; Si 0.45 -1.08 -2.99; Si -2.03 0.34 -2.50; Si 2.88 -1.58 0.40; O 2.19 -2.60 -0.61; Si -0.54 -3.38 1.06"}, "highest_top": {"distance_from_the_lowest_site_Å": 11.0, "film's_bonds_changed_since_then": "none", "neighbours_Å": "O 1.94, O 2.02, O 2.17", "guest's_Bader_charge_e": 1.57, "cell's_moment_μB": 5.0, "guest's_Hirshfeld_moment_μB": 4.67, "lowest_empty_level": {"over_the_film's_valence_edge_eV": 2.01, "share_on_the_guest": 0.91}, "film's_strain_energy_eV": 1.97, "atoms_within_3.6_Å_of_the_guest_xyz": "O -1.31 -1.32 0.55; O 0.49 1.89 -0.54; O 0.58 -0.12 -2.08; H -2.17 -0.86 0.65; Si 1.11 1.46 -2.06; O -2.38 0.66 -1.37; O -2.67 1.14 1.11; O 3.30 0.00 0.29; O 2.24 -1.90 1.63; Si -0.28 3.36 -0.08; Si -1.40 -2.98 0.96; Si -2.86 1.85 -0.35; Si -0.01 -1.21 -3.24; O 0.13 -3.41 1.03; O 2.70 1.43 -1.87"}, "hops": [{"top_eV": 1.2, "neighbours_at_the_top_Å": "O 2.02, O 2.08, O 2.19, O 2.44", "next_site_eV": 0.1, "neighbours_there_Å": "O 2.04, O 2.09, O 2.12, O 2.19, O 2.32", "guest_moves_Å": 5.3, "film's_largest_move_Å": 1.9, "lesser_sites_passed": 8}, {"top_eV": 1.44, "neighbours_at_the_top_Å": "O 1.98, O 2.05, O 2.11", "next_site_eV": 1.0, "neighbours_there_Å": "O 2.10, O 2.15, O 2.25, O 2.29, O 2.40", "guest_moves_Å": 3.3, "film's_largest_move_Å": 1.8, "lesser_sites_passed": 2}, {"top_eV": 1.54, "neighbours_at_the_top_Å": "O 2.05, O 2.08, O 2.10", "next_site_eV": 1.18, "neighbours_there_Å": "O 2.12, O 2.15, O 2.27, O 2.27, O 2.50", "guest_moves_Å": 2.2, "film's_largest_move_Å": 1.6}, {"top_eV": 1.75, "neighbours_at_the_top_Å": "O 1.94, O 2.02, O 2.17", "next_site_eV": 1.12, "neighbours_there_Å": "O 2.08, O 2.26, O 2.27, O 2.34, O 2.35, O 2.45", "guest_moves_Å": 2.9, "film's_largest_move_Å": 1.5, "lesser_sites_passed": 1}], "film's_bonds_changed_at_the_end": "none", "lasting_change_in_the_film_eV": 0.0}}, "cell 2": {"search": "226 pulls and 10 bands met 96 sites and 33 converged saddles, in 9,698 force calls, of which the last 4,068 gained little or nothing.", "barrier_eV": {"r²SCAN": 1.74, "r²SCAN+rVV10": 1.78, "PBEsol": 1.66, "HSE06": 1.63, "DD-PBE0": 1.84}, "r²SCAN": {"lowest_site": {"film's_bonds_changed": "none", "neighbours_Å": "O 2.19, O 2.19, O 2.20, O 2.23, O 2.25", "guest's_Bader_charge_e": 1.6, "cell's_moment_μB": 5.0, "guest's_Hirshfeld_moment_μB": 4.66, "highest_filled_level": {"over_the_film's_valence_edge_eV": -1.36, "share_on_the_guest": 0.65}, "lowest_empty_level": {"over_the_film's_valence_edge_eV": 3.06, "share_on_the_guest": 0.88}, "film's_strain_energy_eV": 1.82, "atoms_within_3.6_Å_of_the_guest_xyz": "O 0.24 1.88 1.09; O 1.74 -1.18 -0.60; O 0.22 1.40 -1.68; O -1.18 -1.02 1.59; O -2.16 -0.29 -0.55; H 2.55 -1.27 -0.08; H -0.47 1.57 -2.34; O 0.31 -1.32 -2.59; O 2.35 1.73 -0.43; Si -2.65 -1.11 0.81; Si 1.84 1.66 -1.96; Si 1.88 -1.15 -2.29; Si 1.75 2.60 0.80; Si -1.19 2.74 1.38; O -2.24 1.71 2.03; Si -2.90 0.18 -1.97"}, "highest_top": {"distance_from_the_lowest_site_Å": 5.5, "film's_bonds_changed_since_then": "none", "neighbours_Å": "O 2.17, O 2.26, O 2.35, O 2.64", "guest's_Bader_charge_e": 1.63, "cell's_moment_μB": 5.0, "guest's_Hirshfeld_moment_μB": 4.78, "lowest_empty_level": {"over_the_film's_valence_edge_eV": 1.93, "share_on_the_guest": 0.93}, "film's_strain_energy_eV": 2.36, "atoms_within_3.6_Å_of_the_guest_xyz": "O -1.66 -0.21 -1.39; O -1.84 -0.89 0.97; O 1.28 0.85 1.79; O 0.47 2.21 -1.37; O 0.73 -2.66 -0.13; H 0.54 2.69 -0.53; Si -2.59 -1.22 -0.46; H 0.69 -3.12 0.72; O 3.37 -0.14 0.55; Si -2.64 -0.18 2.27; Si 2.83 0.20 2.03; O 1.39 -2.12 -2.43; Si 0.81 2.31 2.56; O 0.44 3.27 1.31; O -2.72 1.39 1.89"}, "hops": [{"top_eV": 1.34, "neighbours_at_the_top_Å": "O 2.11, O 2.26, O 2.36, O 2.39", "next_site_eV": 0.78, "neighbours_there_Å": "O 2.06, O 2.09, O 2.09, O 2.36", "guest_moves_Å": 3.8, "film's_largest_move_Å": 1.2, "lesser_sites_passed": 1}, {"top_eV": 1.74, "neighbours_at_the_top_Å": "O 2.17, O 2.26, O 2.35, O 2.64", "next_site_eV": 0.53, "neighbours_there_Å": "O 2.15, O 2.16, O 2.26, O 2.31, O 2.44", "guest_moves_Å": 4.9, "film's_largest_move_Å": 1.4, "lesser_sites_passed": 3}, {"top_eV": 1.32, "neighbours_at_the_top_Å": "O 2.03, O 2.15, O 2.22, O 2.43", "next_site_eV": 0.66, "neighbours_there_Å": "O 2.07, O 2.09, O 2.15, O 2.17, O 2.56", "guest_moves_Å": 3.4, "film's_largest_move_Å": 1.3, "lesser_sites_passed": 1}, {"top_eV": 1.31, "neighbours_at_the_top_Å": "O 2.02, O 2.11, O 2.21, O 2.52", "next_site_eV": 0.38, "neighbours_there_Å": "O 2.17, O 2.24, O 2.27, O 2.28, O 2.51, O 2.52", "guest_moves_Å": 3.4, "film's_largest_move_Å": 1.2, "lesser_sites_passed": 3}, {"top_eV": 1.65, "neighbours_at_the_top_Å": "O 2.13, O 2.17, O 2.34, O 2.61", "next_site_eV": 1.51, "neighbours_there_Å": "O 2.03, O 2.19, O 2.22, O 2.40", "guest_moves_Å": 5.7, "film's_largest_move_Å": 1.2, "lesser_sites_passed": 3}], "film's_bonds_changed_at_the_end": "none", "lasting_change_in_the_film_eV": 0.07}}, "cell 3": {"search": "219 pulls and 5 bands met 72 sites and 21 converged saddles, in 6,996 force calls, of which the last 3,694 gained little or nothing.", "barrier_eV": {"r²SCAN": 1.15, "r²SCAN+rVV10": 1.18, "PBEsol": 1.13, "HSE06": 1.07, "DD-PBE0": 1.29}, "r²SCAN": {"lowest_site": {"film's_bonds_changed": "none", "neighbours_Å": "O 2.11, O 2.14, O 2.15, O 2.15", "guest's_Bader_charge_e": 1.59, "cell's_moment_μB": 5.0, "guest's_Hirshfeld_moment_μB": 4.68, "lowest_empty_level": {"over_the_film's_valence_edge_eV": 2.63, "share_on_the_guest": 0.89}, "film's_strain_energy_eV": 1.66, "atoms_within_3.6_Å_of_the_guest_xyz": "O -0.37 1.94 -0.74; O 1.78 0.18 1.18; O 0.97 -1.59 -1.07; O -1.26 -0.98 1.44; H 0.87 -2.49 -0.72; H 1.89 0.95 1.76; Si 0.48 3.19 0.05; Si -1.68 -2.57 1.00; O 0.61 2.74 1.60; Si 2.53 -1.30 -1.69; Si -0.89 -0.79 3.11; Si -1.36 2.19 -2.12; O -1.87 -2.70 -0.59; Si 2.98 -1.01 1.17; O 2.25 0.04 -2.55; O -2.63 1.23 -1.83; O -0.55 0.72 3.45; O 2.20 -2.36 1.57"}, "highest_top": {"distance_from_the_lowest_site_Å": 2.2, "film's_bonds_changed_since_then": "none", "neighbours_Å": "O 2.04, O 2.08, O 2.33", "guest's_Bader_charge_e": 1.62, "cell's_moment_μB": 5.0, "guest's_Hirshfeld_moment_μB": 4.76, "lowest_empty_level": {"over_the_film's_valence_edge_eV": 1.86, "share_on_the_guest": 0.95}, "film's_strain_energy_eV": 1.98, "atoms_within_3.6_Å_of_the_guest_xyz": "O -0.33 1.34 -1.50; O 0.57 -0.80 1.84; O 0.12 -2.32 -0.16; O -2.59 0.74 -0.92; Si 0.44 -2.44 1.44; O 1.77 2.27 -0.45; Si -1.83 1.17 -2.29; Si 0.87 2.50 -1.80"}, "hops": [{"top_eV": 1.15, "neighbours_at_the_top_Å": "O 2.04, O 2.08, O 2.33", "next_site_eV": 0.64, "neighbours_there_Å": "O 2.16, O 2.19, O 2.28, O 2.31, O 2.63", "guest_moves_Å": 3.6, "film's_largest_move_Å": 1.5, "lesser_sites_passed": 2}, {"top_eV": 1.11, "neighbours_at_the_top_Å": "O 1.98, O 2.08, O 2.12", "next_site_eV": 0.46, "neighbours_there_Å": "O 2.14, O 2.17, O 2.20, O 2.30, O 2.46, O 2.57", "guest_moves_Å": 3.9, "film's_largest_move_Å": 1.8, "lesser_sites_passed": 3}, {"top_eV": 0.95, "neighbours_at_the_top_Å": "O 2.10, O 2.10, O 2.12, O 2.28, O 2.53", "next_site_eV": 0.41, "neighbours_there_Å": "O 2.07, O 2.14, O 2.17, O 2.17", "guest_moves_Å": 3.5, "film's_largest_move_Å": 0.6}], "film's_bonds_changed_at_the_end": "none", "lasting_change_in_the_film_eV": 0.0}}}, "run_times": ["further relaxations at one charge, in r²SCAN at the searches' cutoff, in our DFT code, 3 runs (118 atoms): 93 to 113 s each on one H100.", "a stretch of the search for hops, in r²SCAN at the searches' cutoff, in our DFT code, 3 runs (118 atoms): 1,183 to 1,705 s each on one H100.", "bands that could complete a lower chain, in r²SCAN at the searches' cutoff, in our DFT code, 2 runs (118 atoms): 37 to 55 s each on one H100.", "single points in r²SCAN, with the search for lower states, in our DFT code, 10 runs (117 to 118 atoms): 61 to 878 s each on 8 vCPUs (AMD EPYC 9755).", "single points in r²SCAN, then r²SCAN+rVV10, then PBEsol, with the search for lower states, in our DFT code, 8 runs (118 atoms): 187 to 371 s each on 8 vCPUs (AMD EPYC 9755).", "single points in HSE06, then DD-PBE0, with the search for lower states, in our DFT code, 8 runs (118 atoms): 27 to 45 s each on one H100.", "relaxations of the film with the guest taken out, in r²SCAN at the searches' cutoff, in our DFT code, 3 runs (117 atoms): 252 to 323 s each on 4 vCPUs (AMD EPYC 9755)."]}